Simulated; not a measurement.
{"title": "Selective deposition: RuO₄ [ruthenium tetroxide] on a layer of the inhibitor EtI [iodoethane] on bare Ru(0001)", "layer": {"each_molecule_binds_by": "EtI → C₂H₄* + I* + ½ H₂", "molecules_in_the_full_cell": 4, "molecules_per_nm2": 2.5, "note": "The layer is taken as given here, whether or not it would form and last at a process's temperature."}, "notation": "A star marks what is bound to the surface, and an inhibitor's group is written as its formula in square brackets.", "series": [{"series": "Selective deposition: RuO₄ [ruthenium tetroxide] on a layer of EtI [iodoethane] on each surface", "what_changes": "the surface"}, {"series": "Selective deposition: each precursor on a layer of EtI [iodoethane] on bare Ru(0001)", "what_changes": "the precursor"}, {"series": "Selective deposition: RuO₄ [ruthenium tetroxide] on a layer of each inhibitor on bare Ru(0001)", "what_changes": "the inhibitor"}], "method": {"slab": "The slab was cut from the bulk crystal, with 4 atomic layers. The lowest 2 are held at the bulk's places. Its pattern was then repeated in a wider cell. Learned potentials proposed the layer's packing. For this record DFT relaxed all but the 50 held atoms of the slab's 128 (Ru₁₀₀C₈H₁₆I₄), in a periodic cell of 13.49 by 13.49 Å at 120° (1.57 nm²) that is 22.5 Å high. Those atoms and that height are the full layer's.", "dft": "Plane-wave PAW DFT, with a cutoff of 540 eV (around which the plane waves fade out), a 2×2 mesh of k-points shifted from Γ by 0.5 and 0.5 of a step, Gaussian smearing of 0.2 eV and a dipole correction. Each gas is one molecule in a box, at the same cutoff. Structures were converged on r²SCAN+rVV10's own forces, to 0.05 eV/Å, or at worst 0.1, unless a doubt says otherwise, by our optimiser, in which a learned potential only chooses the next point. Each energy is then a single point with a search for lower electronic states, magnetic ones included. The values in optB88-vdW and rev-vdW-DF2 are such single points on r²SCAN+rVV10's structures, and not those methods' own minima or saddles.", "search": "The structures were proposed by the potential PET-MAD (PET-MAD-S 1.6, learned from r²SCAN without spin), with D3(BJ) added. For binding, the whole precursor was dropped on the layer from up to 32 starts, and the lowest were briefly annealed with the layer. A reaction's own start counts as bound too, unless the potential's way in to it has a hump that would hinder it. A lower start behind such a hump is noted, or listed as a reaction if it binds by over 1.8 eV. Each search's energies count from the lowest, in DFT, of a few forms of the layer alone, among them any lower one that it had itself made. These reactions were searched, unless a note says otherwise: the sort that is fastest on the clean face and up to two others, at the roomiest places that the layer leaves, and the likeliest of a few sorts of attack on the inhibitor. For each, the precursor was lowered into the layer from up to 32 starts, held with its bonds half made, and annealed. The lowest structures were climbed to saddles, or scanned along those bonds. Where the top was low, the precursor was also drawn back out by stages, to look for a higher point on its way in. DFT then converged the best path's top and its products, but didn't follow the path between them. A saddle has a negative curvature in DFT along the reacting bonds, and may have soft unstable motions besides. Where none was reached, the top is a structure that springs held, without the springs' energy, which can lie above or below the true saddle. Where the way in has a top too, the values are for the one whose free energy at 500 K is estimated to be higher, and each rate takes whichever is higher by its own method and temperature. A second learned potential also annealed some of the best structures, and its structure is used where DFT found that clearly lower. A lower pose or path, or another reaction altogether, may exist.", "warnings": "The optimiser's points go through the program's interface for dynamics, which can warn of a trajectory's energy whenever the search jumps to an unrelated structure. A real change of electronic state at a given structure shows against its single point, and is then listed as a doubt.", "states": "All of these are r²SCAN+rVV10's, unless a key names another method. An atom's number is its place in the cell, and a bonded neighbour is any atom within about 1.3 times the sum of the covalent radii, which at a saddle can be a mere contact. Energies count from the surface before the step, with any arriving gas far away. Atoms' moments are Hirshfeld's. The dipole is the whole cell's, and is positive where its positive end is on top. The room above a site is the mean distance to the inhibitors' nearest heavy atom from points 1.5, 3 and 4.5 Å above it, each counted up to 6 Å. Positions are those of the precursor and the atoms that hold it, with the vacuum along +z.", "rates": "Rates are by transition-state theory, from each named method's energies on r²SCAN+rVV10's structures, with a value for each temperature. The spread is the range of the methods' logarithms. rev-vdW-DF2 and optB88-vdW are close kin, so their agreement shows little. Gases are ideal, with their translation, rigid rotation, symmetry number and spin. Vibrations from the clean face are r²SCAN+rVV10's harmonic ones for the same sort of state without the inhibitor, so they leave out any entropy that crowding takes. Estimated vibrations come from a rule of ours, which turns a gas's rigid motions into soft vibrations and is fitted to calculated ones, so their prefactors are only typical ones. On 919 calculated states, most of them outside that fit, it misses the free energy's thermal part by 12% on average (about 13-fold in a rate at 280 °C), and by far more with bulky ligands, so it's shifted to match a like calculated state where there is one. Every site is taken to cover 0.2 nm², to match the calculated one, to ignore its neighbours and to trap each molecule that strikes it while it's empty. Desorption follows from that by detailed balance. “At once” marks a constant over kT/h, about 10¹³ s⁻¹, where this theory fails and no spread is given. A reaction's rate is how fast an unreacted site is converted for good, if that were its only reaction. A product can fall back until its by-product leaves, or until a further step uses it up, which is assumed to take a second. Only the time that a site spends unreacted is counted, so a rate can exceed that step's. A reaction with no barrier, whose product lies below the bound molecule, is taken straight from the gas, with no wait as that molecule, so its rate is an upper limit. The rate includes the wait for a molecule, so it can't exceed the collisions, and methods that all reach that limit may still differ on the barrier. Tunnelling, other conformers and a weakly bound molecule's free gliding are left out, so the spread isn't the whole error. These are single steps on an ideal face, and not rates of growth."}, "known_errors": ["This method's transition states missed our check against measurements: r²SCAN+rVV10 put 18 of 19, mostly of small molecules on silicon and metals, lower against the gas than experiments do, and was off by 0.38 eV on average (76% of their mean size, or 3.7 decades in a rate at 250 °C), and rev-vdW-DF2 by 0.30 eV (59%). A second check judged r²SCAN+rVV10's mean errors by pass marks that we fixed beforehand. Its measurements are mostly of small molecules, and its desorptions mostly of weakly bound ones, near 200 K. The 55 free-energy barriers to desorption from metals were 22% off, mostly too high, which passes, but is no better than guessing one value for all (rev-vdW-DF2 was 30% off, mostly too low, and misses). Without Au and Ag r²SCAN+rVV10's error is 32%, which would miss. The 31 on bare oxides and graphite were 18% off, which passes (rev-vdW-DF2 was 29% off, and misses). The 20 prefactors of desorption were 1.5 decades off, mostly too high, which only just passes, but is no better than guessing one value for all. The 16 free-energy barriers to a first reaction on metals were 26% off, mostly too low, which misses (rev-vdW-DF2 was 26% off, mostly too low, and misses). The 14 free-energy barriers to a layer's decomposition on metals were 51% off, mostly too high, which misses, and is no better than guessing one value for all (rev-vdW-DF2 was 50% off, and misses). The worst was four times too high, in a perfect layer that left its fragments no free site, and 3 more layers gave no value. The 10 chances that a precursor reacts at a collision were 4.2 decades off, too high in 8, which misses, and is no better than guessing one value for all (rev-vdW-DF2 was 4.0 decades off, too high in 8, and misses). About half of those references are our estimates from the dose that saturates a face, whereas the calculation is for its best site. The 12 chances that H₂ or CH₄ reacts at a collision with a metal were 1.6 decades off, too high in 12, which passes (rev-vdW-DF2 was 1.0 decades off, too high in 10, and passes). The 43 full layers' densities were 27% off, which misses. On metals the outcome was right for 42 of 43 molecules that react on heating, and 18 of 27 that leave whole, which misses. Another 5 of its slowest cases hadn't ended. No rate was checked for a precursor of Mo, Ru or Hf, on a native oxide, or for any precursor on a layer.", "The layer is one packing in a small periodic cell, on an ideal slab, and a missing molecule repeats in every cell. A real layer has a range of gaps, and boundaries and dirt, and can spread aside to make room. A co-reactant can also change it, as by hydrolysing a silane's remaining ligands. So these numbers don't say whether a real film grows. No barrier in a layer has been checked against a measurement.", "Forty cases on layers were searched again, from another seed and with twice the effort. In r²SCAN+rVV10, 76 bound states moved by 0.06 eV on average (5% of the binding), and three were lower by 0.2 to 0.9 eV. 126 reactions' tops moved by 0.15 eV (13% of their mean distance from the gas's level): 12 were lower by 0.2 to 1.3 eV, and 14 higher by 0.2 to 1.0. So the fastest rate at 250 °C moved over a hundredfold on 17 of 75 faces. Both searches share their potentials and their rules for sites, and can miss the same path.", "Outside the rates, energies are electronic ones, extrapolated to no smearing, with no zero-point, thermal or entropy terms and no spin–orbit coupling. They hold for this slab and coverage, and the slab's size wasn't varied for this case.", "These are calculated steps on ideal slabs, and no forecast of whether or where a film grows, even where the methods agree. A rule that we built on such steps called 22 of 50 published cases of selective deposition rightly (44%), where always saying “no selectivity” gets 25."], "on_the_full_layer": {"the_layer_alone": {"room_above_the_roomiest_site_Å": 3.0, "work_function_eV": 3.94, "dipole_e_Å": 1.01}, "binding": {"doubts": ["Some of these results are doubtful; see the notes after them."], "value": {"quantity": "adsorption energy of the whole precursor, which is negative where it binds", "eV": {"r²SCAN+rVV10": -3.36, "optB88-vdW": -3.17, "rev-vdW-DF2": -2.93}, "agreement": "The slab's 3 methods with dispersion agree on the sign, and span 0.43 eV, or 13% of r²SCAN+rVV10's value."}, "held_by": "bonding of its O to the face's Ru", "shortest_distances_Å": {"its O to the face's Ru": 1.94}, "height_of_its_Ru_above_the_undisturbed_layer's_highest_heavy_atom_Å": 0.6, "bader_charge_of_the_bound_molecule_e": -1.43, "notes": ["In optB88-vdW the atoms' moments differ much from r²SCAN+rVV10's in the bound precursor.", "In rev-vdW-DF2 the atoms' moments differ much from r²SCAN+rVV10's in the bound precursor."], "notes_on_the_results": {"doubts": ["The search moved inhibitors by up to 1.8 Å across the face, and the energies include that. No barrier to those moves was calculated, so the layer may block more than this shows."]}}, "reactions": [{"sort": "scission of its Ru–O bond", "equation": "RuO₄ → RuO₃* + O*"}], "not_searched": ["No further reaction was searched, since in the learned potential the precursor reacts freely with the face itself."], "note_on_the_rates": "The bound precursor hardly leaves at these temperatures, so its metal is taken up however slowly it then reacts.", "rates": {"celsius": [150, 250, 350], "gas_pressure_Pa": 10, "log10_collisions_with_a_site_per_second": [4.3, 4.3, 4.2], "the_whole_molecule": {"vibrations": "estimated", "entropy_of_adsorption_J_per_mol_K_at_250_C_and_1_bar": -185, "desorption": {"log10_prefactor_per_second_at_250_C": 17.7, "arrhenius_activation_energy_eV_at_250_C": {"r²SCAN+rVV10": 3.34, "rev-vdW-DF2": 2.92, "optB88-vdW": 3.15}, "log10_rate_constant_per_second": {"r²SCAN+rVV10": [-22.1, -14.4, -9.3], "rev-vdW-DF2": [-17.1, -10.4, -5.9], "optB88-vdW": [-19.9, -12.7, -7.8], "spread": [5.0, 4.0, 3.4]}}, "log10_share_of_sites_taken_if_it_did_not_react": {"r²SCAN+rVV10": [0.0, 0.0, 0.0], "rev-vdW-DF2": [0.0, 0.0, 0.0], "optB88-vdW": [0.0, 0.0, 0.0], "spread": [0.0, 0.0, 0.0]}}, "reactions": [{"equation": "RuO₄ → RuO₃* + O*"}]}}, "on_the_layer_with_one_molecule_missing": {"the_layer_alone": {"room_above_the_roomiest_site_Å": 4.3, "work_function_eV": 4.08, "dipole_e_Å": 0.91}, "binding": {"value": {"quantity": "adsorption energy of the whole precursor, which is negative where it binds", "eV": {"r²SCAN+rVV10": -4.65, "optB88-vdW": -4.21, "rev-vdW-DF2": -4.07}, "agreement": "The slab's 3 methods with dispersion agree on the sign, and span 0.58 eV, or 12% of r²SCAN+rVV10's value."}, "held_by": "bonding of its O to the face's Ru and bonding of its Ru to the face's Ru", "shortest_distances_Å": {"its O to the face's Ru": 1.94}, "height_of_its_Ru_above_the_undisturbed_layer's_highest_heavy_atom_Å": 0.5, "bader_charge_of_the_bound_molecule_e": -1.44}, "reactions": [{"sort": "scission of its Ru–O bond", "equation": "RuO₄ → RuO₃* + O*", "outcome": "DFT converged a saddle, which in the learned potential leads from the whole precursor to the products. On the way in between the inhibitors, the potential found no hump that lay above both its own top of the reaction and a level 1.1 eV under the gas. That top lies below the bound precursor, so no barrier from there was found.", "values": [{"quantity": "energy of the saddle, from the layer and the gas apart", "eV": {"r²SCAN+rVV10": -5.49, "optB88-vdW": -4.87, "rev-vdW-DF2": -4.81}, "agreement": "The slab's 3 methods with dispersion agree on the sign, and span 0.68 eV, or 12% of r²SCAN+rVV10's value."}, {"quantity": "that top less the same reaction's on the clean face, each from its own reactants apart, in its own cell and at its own best site, which needn't be the same one", "eV": {"r²SCAN+rVV10": -0.23, "optB88-vdW": -0.31, "rev-vdW-DF2": -0.27}, "agreement": "The slab's 3 methods with dispersion agree on the sign, and span 0.08 eV, or 35% of r²SCAN+rVV10's value."}, {"quantity": "reaction energy with all the products on the surface, from the layer and the gas apart", "eV": {"r²SCAN+rVV10": -5.53, "optB88-vdW": -4.89, "rev-vdW-DF2": -4.82}, "agreement": "The slab's 3 methods with dispersion agree on the sign, and span 0.71 eV, or 13% of r²SCAN+rVV10's value."}], "notes": ["In optB88-vdW the atoms' moments differ much from r²SCAN+rVV10's in the products on the surface.", "In rev-vdW-DF2 the atoms' moments differ much from r²SCAN+rVV10's in the products on the surface."], "states": [{"state": "the reaction's top", "energy_eV": -5.49, "lengths_Å": {"Ru122–O126": 2.5, "O126–Ru92": 2.05}, "height_of_its_Ru_above_the_undisturbed_layer's_highest_heavy_atom_Å": -0.1, "bonded_neighbours_Å": {"Ru92": "O126 2.05, O123 2.06, 10 Ru at 2.58 to 2.96", "Ru122": "O124 1.68, O123 1.97, O125 1.98, Ru93 2.38, Ru97 2.95, Ru92 2.96", "O126": "Ru92 2.05, Ru97 2.05, Ru96 2.08"}, "bader_charges_e": {"Ru92": 0.44, "Ru122": 1.37, "O126": -0.95}, "moments_muB": {"cell": 0.02, "Ru92": 0.0, "Ru122": 0.25, "O126": 0.0}, "work_function_eV": 4.42, "dipole_e_Å": 0.61}, {"state": "the products on the surface", "energy_eV": -5.53, "lengths_Å": {"Ru122–O126": 2.85, "O126–Ru92": 2.05}, "height_of_its_Ru_above_the_undisturbed_layer's_highest_heavy_atom_Å": 0.0, "bonded_neighbours_Å": {"Ru92": "O126 2.05, O123 2.06, 10 Ru at 2.57 to 3.08", "Ru122": "O124 1.68, O123 1.95, O125 1.95, Ru93 2.40, Ru97 3.07, Ru92 3.08", "O126": "Ru96 1.98, Ru92 2.05, Ru97 2.06"}, "bader_charges_e": {"Ru92": 0.44, "Ru122": 1.35, "O126": -0.92}, "moments_muB": {"cell": 0.23, "Ru92": -0.02, "Ru122": 0.49, "O126": 0.01}, "work_function_eV": 4.41, "dipole_e_Å": 0.61}]}, {"sort": "the reaction of a pose as DFT relaxed it", "equation": "RuO₄ → its products* (Ru–O parted)", "outcome": "A pose that the learned potential had reached from the gas, with springs keeping the precursor whole, reacted as DFT relaxed it. No barrier before that pose was searched for.", "values": [{"quantity": "reaction energy with all the products on the surface, from the layer and the gas apart", "eV": {"r²SCAN+rVV10": -5.55, "optB88-vdW": -4.96, "rev-vdW-DF2": -4.91}, "agreement": "The slab's 3 methods with dispersion agree on the sign, and span 0.64 eV, or 12% of r²SCAN+rVV10's value."}], "states": [{"state": "the products on the surface", "energy_eV": -5.55, "height_of_its_Ru_above_the_undisturbed_layer's_highest_heavy_atom_Å": 0.1, "bonded_neighbours_Å": {"Ru122": "O124 1.68, O125 1.82, O123 1.82, Ru92 2.56, Ru88 2.87, Ru93 2.94"}, "bader_charges_e": {"Ru122": 1.51}, "work_function_eV": 4.48, "dipole_e_Å": 0.56}], "positions_Å": {"the products on the surface": "Ru88 4.07 5.39 12.35; Ru92 5.41 7.84 12.47; Ru93 2.65 7.80 12.37; Ru96 6.69 10.10 12.32; Ru97 4.09 10.11 12.31; Ru122 4.34 7.08 14.66; O123 2.76 7.93 14.33; O124 5.46 7.48 15.85; O125 4.04 5.31 14.32; O126 5.38 9.46 13.72"}}], "not_searched": ["No further reaction was searched, since in the learned potential the precursor reacts freely with the face itself."], "note_on_the_rates": "The bound precursor hardly leaves at these temperatures, so its metal is taken up however slowly it then reacts.", "rates": {"celsius": [150, 250, 350], "gas_pressure_Pa": 10, "log10_collisions_with_a_site_per_second": [4.3, 4.3, 4.2], "the_whole_molecule": {"vibrations": "estimated", "entropy_of_adsorption_J_per_mol_K_at_250_C_and_1_bar": -185, "desorption": {"log10_prefactor_per_second_at_250_C": 17.7, "arrhenius_activation_energy_eV_at_250_C": {"r²SCAN+rVV10": 4.64, "rev-vdW-DF2": 4.05, "optB88-vdW": 4.19}, "log10_rate_constant_per_second": {"r²SCAN+rVV10": [-37.5, -26.9, -19.8], "rev-vdW-DF2": [-30.6, -21.3, -15.1], "optB88-vdW": [-32.2, -22.6, -16.2], "spread": [6.9, 5.6, 4.7]}}, "log10_share_of_sites_taken_if_it_did_not_react": {"r²SCAN+rVV10": [0.0, 0.0, 0.0], "rev-vdW-DF2": [0.0, 0.0, 0.0], "optB88-vdW": [0.0, 0.0, 0.0], "spread": [0.0, 0.0, 0.0]}}, "reactions": [{"equation": "RuO₄ → RuO₃* + O*", "vibrations": "from the clean face and estimated", "over_its_transition_state_from_the_bound_molecule": {"log10_rate_constant_per_second": {"r²SCAN+rVV10": ["at once", "at once", "at once"], "rev-vdW-DF2": ["at once", "at once", "at once"], "optB88-vdW": ["at once", "at once", "at once"]}}, "log10_rate_per_site_per_second_if_it_were_the_only_reaction": {"r²SCAN+rVV10": [4.3, 4.3, 4.2], "rev-vdW-DF2": [4.3, 4.3, 4.2], "optB88-vdW": [4.3, 4.3, 4.2], "spread": [0.0, 0.0, 0.0]}}, {"equation": "RuO₄ → its products* (Ru–O parted)", "note": "No barrier was found on the path to its product, so its rate is an upper limit.", "vibrations": "estimated", "log10_chance_that_a_colliding_molecule_reacts_before_it_leaves": {"r²SCAN+rVV10": [0.0, 0.0, 0.0], "rev-vdW-DF2": [0.0, 0.0, 0.0], "optB88-vdW": [0.0, 0.0, 0.0], "spread": [0.0, 0.0, 0.0]}, "log10_rate_per_site_per_second_if_it_were_the_only_reaction": {"r²SCAN+rVV10": [4.3, 4.3, 4.2], "rev-vdW-DF2": [4.3, 4.3, 4.2], "optB88-vdW": [4.3, 4.3, 4.2], "spread": [0.0, 0.0, 0.0]}}]}}, "run_times": ["annealing of the layer with the learned potential PET-MAD and D3(BJ), 2 runs (121 to 128 atoms): 439 to 503 s each on 16 vCPUs (AMD EPYC).", "search for the precursor's poses on the layer with the learned potential PET-MAD and D3(BJ), 2 runs (126 to 133 atoms): 619 to 1,181 s each on 16 vCPUs (AMD EPYC, Intel Xeon).", "search for the precursor's reaction in the layer with the learned potential PET-MAD and D3(BJ), 2 runs (126 to 133 atoms): 1,666 to 3,539 s each on 16 vCPUs (AMD EPYC, Intel Xeon).", "r²SCAN+rVV10 relaxation of a molecule in the DFT code, with the learned potential PET-MAD choosing the steps (5 atoms): 27 s on 8 vCPUs (AMD EPYC).", "r²SCAN+rVV10 single point of a molecule in the DFT code, with a search for lower electronic states (5 atoms): 35 s on 8 vCPUs (AMD EPYC).", "r²SCAN+rVV10 relaxation, with the learned potential PET-MAD choosing the steps, 10 runs (121 to 133 atoms): 69 to 3,463 s each on 16 vCPUs (AMD EPYC, Intel Xeon).", "anneals by molecular dynamics, and relaxations with a learned potential, and not DFT, 4 runs (126 to 133 atoms): 53 to 163 s each on one shared H100.", "r²SCAN+rVV10 single point, with a search for lower electronic states, 9 runs (121 to 133 atoms): 1,396 to 4,938 s each on 16 vCPUs (AMD EPYC, Intel Xeon).", "r²SCAN+rVV10 search for a saddle in the DFT code, with the learned potential PET-MAD choosing the steps, 4 runs (126 to 133 atoms): 681 to 6,322 s each on 16 vCPUs (AMD EPYC, Intel Xeon).", "rev-vdW-DF2 single point, with a search for lower electronic states, 6 runs (121 to 133 atoms): 528 to 3,171 s each on 16 vCPUs (AMD EPYC, Intel Xeon).", "optB88-vdW single point, with a search for lower electronic states, 6 runs (121 to 133 atoms): 513 to 2,667 s each on 16 vCPUs (AMD EPYC, Intel Xeon).", "rev-vdW-DF2 single point of a molecule in the DFT code, with a search for lower electronic states (5 atoms): 14 s on 8 vCPUs (AMD EPYC).", "optB88-vdW single point of a molecule in the DFT code, with a search for lower electronic states (5 atoms): 13 s on 8 vCPUs (AMD EPYC).", "rev-vdW-DF2 single point, with a search for lower electronic states, 3 runs (126 to 133 atoms): 443 to 547 s each on 32 vCPUs (AMD EPYC, Intel Xeon).", "optB88-vdW single point, with a search for lower electronic states, 3 runs (126 to 133 atoms): 482 to 955 s each on 32 vCPUs (AMD EPYC, Intel Xeon).", "r²SCAN+rVV10 relaxation, with the learned potential PET-MAD choosing the steps (126 atoms): 2,593 s on 32 vCPUs (Intel Xeon).", "r²SCAN+rVV10 single point, with a search for lower electronic states (126 atoms): 592 s on 32 vCPUs (AMD EPYC)."]}